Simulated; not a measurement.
{"formula": "La3YIr8", "space_group": "R3m", "property": "relaxed structure and formation energy", "method": {"name": "r²SCAN", "program": "dft", "known_error": "On alloys and other crystals with few anions or none in our tests, it missed measured formation enthalpies by 0.05 eV per atom and volumes by 1.5% on average. Its competing phases and elements may have used any of our builds. Put on one zero, their energies agreed within 0.13 meV per atom in nine of ten, but about one magnetic run in fifty ended in another state."}, "notes": ["A learned potential took the relaxation's first steps, and DFT finished it. No distortion of lower symmetry was looked for, except any that an order of spins or orbitals brings, so the crystal may be unstable against one.", "The values with spin–orbit coupling rest on a further run, with no atom moved. All the others leave it out.", "The hull is built from a list of measured and predicted phases of these elements, in the same method. Most of those were relaxed by a learned potential and then loosely by DFT, which in a few left the potential's cell as it was.", "In our tests the cohesive energies of 22 transition metals missed by 0.4 eV per atom on average, and a compound carries its elements' errors in proportion.", "The states at the Fermi level are averaged over about 0.1 eV.", "A label such as La1 counts that element's sites, in the structure's order.", "The formation energy is relative to double hcp La, hcp Y (ferromagnetic in r²SCAN, unlike the real metal; the moments lower that metal by about 40 meV per Y atom) and fcc Ir.", "Our list of phases has no other structure of this formula, so none was compared."], "caution": "Some of these results are doubtful; see the notes after them.", "structure": {"cell": {"a": 5.419, "c": 26.556}, "sites": [["La", "3a", 0, 0, 0], ["La", "3a", 0, 0, 0.125], ["La", "3a", 0, 0, 0.4999], ["Y", "3a", 0, 0, 0.625], ["Ir", "3a", 0, 0, 0.3122], ["Ir", "3a", 0, 0, 0.8124], ["Ir", "9b", 0.1663, 0.8337, 0.8971], ["Ir", "9b", 0.1673, 0.8327, 0.3945]], "relaxed_in": "r²SCAN", "before_relaxation": {"source": "a calculated one from the Alexandria database", "space_group": "R3m", "cell": {"a": 5.449, "c": 26.667}, "sites": [["La", "3a", 0, 0, 0], ["La", "3a", 0, 0, 0.1249], ["La", "3a", 0, 0, 0.4999], ["Y", "3a", 0, 0, 0.625], ["Ir", "3a", 0, 0, 0.3122], ["Ir", "3a", 0, 0, 0.8124], ["Ir", "9b", 0.1663, 0.8337, 0.8969], ["Ir", "9b", 0.1672, 0.8328, 0.3946]]}}, "values": {"formation_energy_eV_per_atom": -0.789, "energy_above_hull_meV_per_atom": 15, "cohesive_energy_eV_per_atom": 6.86, "band_gap_eV": 0.0, "states_at_fermi_level_per_eV_per_atom": 0.35, "unenhanced_sommerfeld_coefficient_mJ_per_K2_per_mol_of_atoms": 0.82, "density_g_per_cm3": 15.07, "volume_Å3_per_atom": 18.76, "magnetic_order": "none", "formation_energy_with_spin_orbit_eV_per_atom": -0.787, "band_gap_with_spin_orbit_eV": 0.0, "states_at_fermi_level_with_spin_orbit_per_eV_per_atom": 0.59, "dimensions_of_bonding": 3, "is_polar": true, "nearest_neighbours_Å": {"Ir–Ir": 2.68, "Y–Ir": 3.14, "La–Ir": 3.15}, "neighbours": {"La1": "12 Ir (3 at 3.15, 6 at 3.16 and 3 at 3.18 Å), 3 Y at 3.32 Å and 1 La at 3.32 Å", "La2": "12 Ir (3 at 3.18, 6 at 3.20 and 3 at 3.21 Å) and 4 La at 3.32 Å", "La3": "12 Ir (3 at 3.18, 6 at 3.20 and 3 at 3.21 Å), 3 La at 3.32 Å and 1 Y at 3.32 Å", "Y": "12 Ir (3 at 3.14, 6 at 3.16 and 3 at 3.18 Å) and 4 La at 3.32 Å", "Ir1": "6 Ir (3 at 2.68 and 3 at 2.69 Å), 3 Y at 3.18 Å and 3 La at 3.18 Å [icosahedron]", "Ir2": "6 Ir (3 at 2.73 and 3 at 2.74 Å) and 6 La at 3.18 Å [icosahedron]", "Ir3": "6 Ir at 2.68 to 2.74 Å, 4 La (1 at 3.15, 2 at 3.20 and 1 at 3.21 Å) and 2 Y at 3.16 Å [icosahedron]", "Ir4": "6 Ir at 2.69 to 2.73 Å, 1 Y at 3.14 Å and 5 La (2 at 3.16, 2 at 3.20 and 1 at 3.21 Å) [icosahedron]"}, "lowest_mixture_of_other_formulas": [{"formula": "LaIr2", "space_group": "Fd-3m", "share_of_atoms": 0.75, "formation_energy_eV_per_atom": -0.781, "structure_is_from": "the Materials Project"}, {"formula": "YIr2", "space_group": "Fd-3m", "share_of_atoms": 0.25, "formation_energy_eV_per_atom": -0.872, "structure_is_from": "the Materials Project"}], "energy_above_that_mixture_meV_per_atom": 15}, "notes_on_the_results": {"notes": ["The relaxed crystal is itself among the listed phases, one from Alexandria.", "No lower state came from starting with parallel spins.", "Spin–orbit coupling's change in the states at the Fermi level is so large that it may come from a sharp peak in the density of states, and is then unreliable."]}, "run_times": {"relaxation_and_ground_state": ["The learned potential PET-MAD, first guess at the structure, which DFT may not use (12 atoms): 10 s on 4 vCPUs (AMD EPYC).", "r²SCAN single point, 5 runs (12 atoms): from 17 s (49 k-points, spin-polarised) to 44 s (500 k-points) on 4 vCPUs (AMD EPYC), summing to 2.0 min.", "r²SCAN relaxation (12 atoms, 196 k-points, 5 steps): 14 s on 16 vCPUs (AMD EPYC).", "r²SCAN single point with band energies (12 atoms, 242 k-points, bands at 98 k-points): 21 s on 16 vCPUs (AMD EPYC).", "r²SCAN single point with density of states (12 atoms, 108 k-points, 864-point k-mesh for the density of states): 14 s on 16 vCPUs (AMD EPYC).", "r²SCAN+SOC single point with density of states (12 atoms, 108 k-points, 864-point k-mesh for the density of states): 50 s on 16 vCPUs (AMD EPYC).", "Together these used 35 vCPU-minutes."]}}